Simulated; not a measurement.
{"formula": "SrBiO2Br", "space_group": "Cmcm", "property": "point defect", "of": {"defect": "Bi on Sr's site"}, "method": {"name": "r²SCAN supercell at one k-point, searched from several starting structures in PBEsol, corrected for its size, and set against HSE06's band edges", "program": "VASP 6.6.1, with our DFT code for the band edges and the permittivity, and pydefect 0.10.1 for the correction"}, "notes": ["Charges from +3 to −3 were calculated, in a supercell of 60 atoms whose images lie 11.3 Å apart. There, at one mean-value k-point, away from Γ, VASP relaxed 24 defect structures with PBEsol, and then, with r²SCAN, the best at each charge that the defect held. A relaxation stops, often at its first step in the second functional, once it is predicted to gain under 4 meV more in the first or 8 meV in the second, and that gain is counted. One that runs out of steps may have up to 50 meV left. The size correction (after Kumagai and Oba) uses a static permittivity of 9.1 to 16.6 by axis.", "Only the nearest neighbours are listed, so longer bonds may be left out. In such a compound of Bi, HSE06's gap may be too wide as well as too narrow, and the levels' depths err with it. The edges' error also passes into the formation energies of charged states, and of those with a shallow or localised carrier.", "The remaining notes are on the crystal's structure and ground state.", "With spin–orbit coupling a gap in r²SCAN is usually too narrow, so it needn't be nearer the real one than the gap without."], "caution": "Some of these results are doubtful; see the notes after them.", "values": {"host_band_gap_eV": 4.25, "stable_charges": [1, 0], "further_charges_may_be_stable": true, "transition_levels": [{"charges": "+1/0", "above_valence_band_eV": null, "below_conduction_band_eV": null}], "formation_energy_with_fermi_level_at_valence_band_top_eV": {"+1": -2.54, "0": null}, "formation_energy_with_fermi_level_in_mid_gap_eV": -0.42, "growth_for_these_energies": {"favours_the_defect": "most", "chemical_potentials_from_elements_at_0_K_eV": {"Bi": 0.0, "Sr": -4.71}, "in_equilibrium_with": ["elemental Bi", "solid BiOBr from the Materials Project", "solid Bi₄O₅Br₂ from the Materials Project"]}, "opposite_growth": {"chemical_potentials_from_elements_at_0_K_eV": {"Bi": -2.17, "Sr": -4.85}, "in_equilibrium_with": ["O₂ gas at 1000 K and 1 bar", "solid Sr₃BiO₃Br₃ (structure by analogy)", "solid SrO from the Materials Project"], "adds_to_formation_energy_eV": 2.03}, "unpaired_electrons": {"+1": 0, "0": 1}}, "structure": {"cell": {"a": 5.8, "b": 12.925, "c": 5.674}, "sites": [["Sr", "4c", 0, 0.1029, 0.25], ["Bi", "4c", 0, 0.4217, 0.25], ["O", "8e", 0.268, 0, 0], ["Br", "4c", 0, 0.7555, 0.25]], "relaxed_in": "r²SCAN", "starting_structure": "a measured one from the Crystallography Open Database"}, "ground_state": {"method": "r²SCAN", "program": "our DFT code", "energy_above_hull_meV_per_atom": 0, "magnetic_order": "none"}, "notes_on_the_results": {"notes": ["Aligned by the mean electrostatic potential, HSE06's valence-band top lies 0.45 eV below r²SCAN's, and its conduction-band bottom 0.17 eV above r²SCAN's, whose gap is 3.63 eV with the supercell's settings. These values leave out spin–orbit coupling, which narrows the ground state's gap by 0.23 eV. Unless it is said below, a deep level stays put while those edges move, so its depth changes by that edge's shift.", "The charges' crossing (+1/−3) lies 3.78 eV above the valence-band top.", "At a charge of +1, it has 4 O at 2.24 Å and 2 Br at 3.56 Å, where Sr had 4 O at 2.49 Å and 4 Br at 3.38 to 3.51 Å (of which 2 Br are now 3.72 Å away), and lies 0.3 Å off the site. At a charge of −3, it has 1 O at 2.47 Å and 1 Br at 2.91 Å, where Sr had 4 O at 2.49 Å and 4 Br at 3.38 to 3.51 Å (of which 3 O are now 3.06 to 3.80 Å away and 3 Br are now 3.74 to 4.57 Å away), and lies 1.3 Å off the site, and one O atom has moved 0.8 Å away from the defect's site. At a charge of 0 the defect has the localised electron. 52% of its orbital is on one Bi. The Bi's 4 bonds to O, of 2.24 Å, lengthen by 0.08 Å.", "The following capture's numbers are only for information, and aren't settled, since the energy of one of its two charges isn't. At a charge of 0 the defect can capture a hole from the valence-band top, which frees 3.21 eV. The atoms then move, by 4.1 amu^½ Å in mass-weighted distance, and give 0.92 eV to phonons, so the emission peaks at 2.29 eV. Of that relaxation, 0.28 eV is the correction for the cell's size, mostly for the ions' polarisation beyond it. The motion and its forces are only those within the cell. By the forces that set off that motion, the phonons' mean energy is 50 meV, and so the Huang–Rhys factor is 18. That makes the band 0.51 eV wide at half its height in the cold, and 0.59 eV at 300 K. The two states' parabolas cross 1.4 eV up, which is the classical barrier to capture without light. Any error in HSE06's gap passes into these energies.", "At a charge of 0 the electron is loosely trapped. In our tests such ones came out up to 1.1 eV deeper than in HSE06, so that charge's energy and levels aren't settled. Whether a charge more negative than 0 is stable isn't known, since that turns on an energy that this method can't give.", "These numbers aren't settled, and are only for information. With the Fermi level at the valence-band top, the formation energy came out at 0.67 eV at a charge of 0, 4.88 eV at −1, 8.98 eV at −2 and 12.59 eV at −3. A localised carrier's energy is from an orbital of the distorted cell without it, and moves with its band edge from r²SCAN to HSE06. Counted from the valence-band top, the runs put the level (+1/0) at 3.21 eV and the level (0/−3) at 3.97 eV.", "Br₂ and O₂ are taken as no richer than at 1000 K and 1 bar, and all else is at 0 K. With the Fermi level less than 2.54 eV above the valence-band top its energy is below zero, so it would form until it had pushed the Fermi level back.", "The remaining notes are on the crystal's structure and ground state.", "Without spin–orbit coupling, a wide gap in r²SCAN of an oxide of Bi is typically within about 10% of the measured edge of absorption."], "on_the_method": {"known_error": "This sort of defect wasn't checked systematically, but donors' levels deeper than 0.1 eV were 0.4 eV from measured ones on average, and anion vacancies' 0.6 eV; formation energies were 0.5 eV off for Schottky and Frenkel pairs, nearly all in halides, and a like calculation of neutral oxygen vacancies was 0.8 eV off."}}, "run_times": {"this_property": ["Our DFT code, r²SCAN single point (10 atoms, 48 k-points): 7 s on 4 vCPUs (AMD EPYC).", "Our DFT code, HSE06 single point with band energies (10 atoms, 36 k-points, bands at 2 k-points): 43 s on 16 vCPUs (Intel Xeon).", "Our DFT code, r²SCAN single point with band energies (10 atoms, 90 k-points, bands at 4 k-points): 9 s on 4 vCPUs (Intel Xeon).", "Our DFT code, r²SCAN DFPT Γ-point phonons, permittivity and Born charges with their ground state (10 atoms, 48 k-points, further k-points of its own for the field's response): 22 s on 16 vCPUs (AMD EPYC).", "pydefect, finite-size charge corrections, 35 runs: 1 to 3 s each on 4 vCPUs (AMD EPYC), summing to 77 s.", "Its runs, timed or not, include those on the perfect crystal, and any on an element, but not those behind its hull of competing phases."]}}